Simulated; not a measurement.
{"formula": "Sb2Te3", "space_group": "R-3m", "property": "the optical frequencies, with the atoms that move in each", "method": {"name": "lattice dynamics at Γ, starting from the crystal as relaxed in vdW-DF-cx", "program": "VASP 6.6.1", "run_in": "vdW-DF-cx", "as_run": ["VASP calculated the vibrations at Γ from displacements in vdW-DF-cx, for the relaxed crystal."], "in_general": "The harmonic frequencies at the zone centre of the primitive cell are calculated in the ground state's own method and magnetic order, for a metal or an insulator. They leave out the longitudinal shift, anharmonicity and the rest of the zone, so they can't show that a crystal is stable. Against 15 or more crystals' measurements, r²SCAN's and HSE06's highest frequency was typically 2 or 3% off, more if soft. Our DFT code gives the force constants, or VASP the forces on displaced atoms, from which our own scripts take them. The scripts impose the crystal's symmetry and the acoustic sum rule, and find the modes."}, "notes": ["VASP calculated the vibrations at Γ from displacements in vdW-DF-cx, for the relaxed crystal."], "values": {"lowest_optical_vibration_at_Γ_in_cm⁻¹": 50, "highest_vibration_at_Γ_without_the_longitudinal_shift_in_cm⁻¹": 165}, "structure": {"cell": {"a": 4.285, "c": 30.05}, "sites": [["Sb", "6c", 0, 0, 0.3989], ["Te", "3a", 0, 0, 0], ["Te", "6c", 0, 0, 0.2107]], "relaxed_in": "vdW-DF-cx", "starting_structure": "a measured one from the Crystallography Open Database"}, "notes_on_the_results": {"notes": ["Optical vibrations at Γ in cm⁻¹, each with the element that has the largest share of its kinetic energy: 50 (×2, 57% Sb), 68 (×2, 60% Sb), 70 (65% Te), 99 (×2, 99% Te), 106 (97% Te), 116 (×2, 57% Te), 147 (58% Sb), 165 (65% Sb).", "Each element's frequency in cm⁻¹, if one of its atoms moved in every primitive cell, all in step, with the other atoms held, as a root mean square over sites and directions: Sb 93 and Te 90. The root mean square of all the frequencies at Γ, with the three acoustic ones as zero, is 92 cm⁻¹."]}, "run_times": {"this_calculation": ["VASP, vdW-DF-cx forces in one displaced cell for Γ phonons, 5 runs (5 atoms, 722 k-points): 2.6 to 4.2 min each on 16 vCPUs, summing to 18 min."]}}